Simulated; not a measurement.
{"formula": "Bi3In3S8", "space_group": "R-3m", "property": "surface energy and work function", "of": {"face": "(1 0 -1 1)", "terminations": ["Bi, with In at 0.78 Å beneath it as cut", "In, with 4 S at 0.95 Å beneath it as cut"]}, "method": {"name": "r²SCAN+rVV10 on a slab", "program": "dft", "known_error": "In our r²SCAN tests, work functions were 0.2 eV too low on average and up to 0.7 (37 faces of 16 crystals), and five elements' mean surface energies within 21% of measurement; compounds' are untested."}, "notes": ["The surface stress is rough: in our test on one face of a metal, it went from 0.8 to 1.9 N/m with the mesh and the thickness.", "The cut breaks 5.4 Bi–S (2.83 to 2.84 Å) and 3.6 In–S (2.57 Å) bonds per nm², for the two new faces together.", "The slab's two sides differ, so its energy and stress are their means, and any pair of numbers is in the order of the terminations.", "The slab is bare and stoichiometric. A learned potential (PET-OMat) chose its cut and starting positions, from which r²SCAN+rVV10 relaxed it, with its middle held. A reconstruction may have been missed, and no other thickness was tried.", "The values leave out spin–orbit coupling."], "caution": "Some of these results are doubtful; see the notes after them.", "values": {"mean_surface_energy_J_per_m2": 0.33, "work_function_eV": [3.05, 4.95], "mean_tensile_surface_stress_averaged_over_directions_N_per_m": 0.6, "outer_atoms_move_out_from_slab_middle_A": [{"Bi": -0.33}, {"In": -1.4}]}, "structure": {"cell": {"a": 8.145, "c": 19.346}, "sites": [["Bi", "9d", 0.5, 0, 0.5], ["In", "3a", 0, 0, 0], ["In", "6c", 0, 0, 0.3817], ["S", "6c", 0, 0, 0.2487], ["S", "18h", 0.1568, 0.8432, 0.0806]], "relaxed_in": "r²SCAN+rVV10", "starting_structure": "a calculated one from the Alexandria database", "slab": {"atoms": 28, "thickness_A": 13.3, "surface_cell": {"a": 7.98, "b": 7.98, "gamma": 118.6}}}, "ground_state": {"method": "r²SCAN+rVV10", "program": "dft", "energy_above_hull_meV_per_atom": 125, "magnetic_order": "none"}, "notes_on_the_results": {"notes": ["Relaxing moves In atoms by up to 1.4 Å, so the values are of a face that has rearranged, and may no longer end as it was cut.", "The atoms of so soft a crystal can stay where the learned potential left them, with forces under the limit, so the outer atoms' moves are unsure.", "Another cut of this face gives 0.32 J/m².", "The remaining notes are on the crystal's structure and ground state.", "Spin–orbit coupling takes the ground state's density of states at the Fermi level from 0.22 to 0.32 per eV per atom."]}, "run_times": {"this_property": ["The learned potential PET-OMat, first guess at the structure, which DFT may not use (14 atoms): 9 s on 4 vCPUs (AMD EPYC).", "The learned potential PET-OMat, screening and relaxations of candidate slabs, 3 runs (at most 112 atoms): from 90 s (1 face) to 11 min (13 faces) on 16 vCPUs, summing to 14 min.", "r²SCAN+rVV10 relaxation in a fixed cell, 4 runs (cell with vacuum): from 51 s (28 atoms, 25 k-points, 6 steps) to 1.9 min (56 atoms, 15 k-points, 11 steps) on 16 vCPUs (AMD EPYC), summing to 5.6 min.", "r²SCAN+rVV10 single point, 8 runs: from 21 s (14 atoms, 490 k-points) to 1.7 min (28 atoms, 308 k-points) on 16 vCPUs (AMD EPYC), summing to 8.5 min.", "r²SCAN+rVV10 single point with band energies, 2 runs (cell with vacuum): 62 s (28 atoms, 49 k-points, bands at 16 k-points) and 2.2 min (56 atoms, 28 k-points, bands at 17 k-points) on 16 vCPUs (AMD EPYC).", "Together these used 8.4 vCPU-hours.", "These runs were for 4 cuts of its faces together."]}}